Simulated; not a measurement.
{"formula": "CsAgBe2Cl6", "space_group": "C2/c", "property": "orbital make-up of the electronic states", "method": {"name": "r²SCAN+rVV10, with Löwdin's projections of the states", "program": "our DFT code", "known_error": "In our tests on 61 crystals, our DFT code and VASP agreed within 0.05 eV on a centre and 1 point on a share nine times in ten, but another choice of orbitals often changes a share by 10 to 60% of itself, and typically moves a centre by 0.1 eV, or by 0.3 for an early metal's d and 0.7 for a metal's p."}, "notes": ["Our DFT code projects the states on free atoms' orbitals, made orthogonal by Löwdin's method, and our own script averages over energy, so counts and shares are approximate.", "A shell's centre is the mean energy of the middle 80% of its filled states, over all its element's atoms, and its marks are the means around their 10% and 90% points. Its count includes its share of the bonds, so a formally empty shell has one too.", "Energies are from the valence-band top, and states are counted down to −12 eV, or −17 for Cs 5p and Cl 3p. A shell may have gaps between its marks, so its centre is a mean and needn't be a level. Weight in a distant band can pull a mark far out, and the centre too.", "The shares of the highest filled and the lowest empty state are means over any states that are degenerate with them. Those within 0.3 eV can differ, since a flatter band nearby can outweigh that state.", "The empty d shell of Cs isn't projected on, so the other atoms' shares take in part of that weight.", "These states are calculated without spin–orbit coupling, which would split Cs 5p.", "The remaining notes are on the crystal's structure and ground state.", "r²SCAN+rVV10 puts Cu's and Ag's filled d levels too high, so such a compound's gap is typically 1 to 2 eV too narrow, and can close."], "caution": "Some of these results are doubtful; see the notes after them.", "values": {"filled_shells": {"Cs 5p": {"electrons_per_atom": 6.0, "centre_eV": -6.68, "lower_mark_eV": -6.7, "upper_mark_eV": -6.5}, "Ag 4d": {"electrons_per_atom": 9.9, "centre_eV": -1.47, "lower_mark_eV": -3.1, "upper_mark_eV": -0.2}, "Cl 3p": {"electrons_per_atom": 5.5, "centre_eV": -2.3, "lower_mark_eV": -4.0, "upper_mark_eV": -0.8}}, "shares_within_0.3_eV_of_the_valence_band_top_percent": {"Cl 3p": 49, "Ag 4d": 49, "the rest": 2}, "shares_within_0.3_eV_of_the_conduction_band_bottom_percent": {"Cl 3p": 12, "the rest": 88}, "shares_of_the_highest_filled_state_percent": {"Cl 3p": 57, "Ag 4d": 42, "the rest": 1}, "shares_of_the_lowest_empty_state_percent": {"Cl 3p": 9, "the rest": 91}}, "structure": {"cell": {"a": 8.726, "b": 18.025, "c": 7.453, "beta": 110.98}, "sites": [["Cs", "4e", 0, 0.1465, 0.25], ["Ag", "4e", 0, 0.5187, 0.25], ["Be", "8f", 0.1951, 0.3762, 0.202], ["Cl", "8f", -0.0209, 0.3818, -0.0003], ["Cl", "8f", 0.2002, 0.2162, 0.7226], ["Cl", "8f", 0.1967, 0.0313, 0.6903]], "relaxed_in": "r²SCAN+rVV10", "starting_structure": "a calculated one from the Alexandria database"}, "ground_state": {"method": "r²SCAN+rVV10", "program": "our DFT code", "energy_above_hull_meV_per_atom": 87, "magnetic_order": "none"}, "notes_on_the_results": {"notes": ["The highest energy at which Cs 5p holds most of the states is −6.61 eV, and the next band begins 2.00 eV above that.", "The rest of the states lies in shells that aren't named, such as most elements' outer s, or in no orbital, as between the atoms. At the conduction-band bottom it is so large that the named shells are a poor description. Most metals' empty p shells aren't projected on, so their neighbours' counts and shares take in part of that weight.", "The remaining notes are on the crystal's structure and ground state.", "The crystal's relaxation moved far from the starting structure."]}, "run_times": {"this_property": ["Our DFT code, r²SCAN+rVV10 single point with density of states (20 atoms, 4×4×4 k-mesh, 8×8×8 k-mesh for the density of states): 89 s on 16 vCPUs (Intel Xeon)."]}}